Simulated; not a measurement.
{"formula": "CoAu6Zn12", "space_group": "R-3m", "property": "electric field gradients and quadrupole couplings", "method": {"name": "r²SCAN", "program": "dft", "known_error": "In our tests on 74 crystals, none a known magnet or with a U, 83 quadrupole couplings lay typically 10% from the measured ones, but small ones can be far off, and in four salts with nearly degenerate d orbitals Fe's Mössbauer splittings were mostly 1.6 to 3 times too large."}, "notes": ["The gradients are for atoms at rest. Vzz is the tensor's principal value of largest size. A coupling is the size of eQVzz/h, for the isotope's tabulated quadrupole moment Q (Stone, IAEA, INDC(NDS)-0833, 2021). A site's number counts its element's sites in the structure's order. The gradients are calculated with harder PAW data than usual, which can change the gradients at elements other than Au by about a tenth.", "Spin–orbit coupling is left out, which can move the gradients at and beside Au. In our tests it moved some heavy elements' by next to nothing, and Bi's in Bi₂Se₃ by over half.", "The gradients are those of the magnetic state, whose order, uneven filling of the orbitals or slight distortion can give a site a gradient or an asymmetry that the structure's symmetry forbids. Where it makes a site's atoms differ, the largest is given. An NQR line leaves out the hyperfine field of that order, which would split it.", "The remaining notes are on the crystal's structure and ground state.", "r²SCAN puts the magnetic metals Cr, Fe and Co too low in energy beside many of their compounds, so one that has been made can seem unstable, most of all where that element is among its competing phases.", "r²SCAN can give a metal moments that are too large, or that the real one lacks, and can choose the wrong order."], "caution": "Some of these results are doubtful; see the notes after them.", "values": {"sites": {"Co": {"Vzz_1e21_V_per_m2": -2.29, "asymmetry": 0.0, "isotope": "59Co", "quadrupole_coupling_size_MHz": 23.2, "highest_NQR_line_MHz": 4.98}, "Zn1": {"Vzz_1e21_V_per_m2": -5.5, "asymmetry": 0.08, "isotope": "67Zn", "quadrupole_coupling_size_MHz": 16.2, "highest_NQR_line_MHz": 4.86}, "Zn2": {"Vzz_1e21_V_per_m2": 4.37, "asymmetry": 0.81, "isotope": "67Zn", "quadrupole_coupling_size_MHz": 12.9, "highest_NQR_line_MHz": 3.52}}}, "structure": {"cell": {"a": 10.012, "c": 10.365}, "sites": [["Co", "3a", 0, 0, 0], ["Au", "18h", 0.1576, 0.8424, 0.0572], ["Zn", "18h", 0.0902, 0.9098, 0.8162], ["Zn", "18h", 0.0983, 0.9017, 0.3913]], "relaxed_in": "r²SCAN", "starting_structure": "a calculated one from the Alexandria database"}, "ground_state": {"method": "r²SCAN", "program": "dft", "energy_above_hull_meV_per_atom": 81, "magnetic_order": "antiferromagnetic"}, "notes_on_the_results": {"notes": ["By Löwdin's projections, Au's d orbitals hold 9.78 electrons, and dxy + dx²−y² − (dxz + dyz)/2 − dz² is +0.04, with z along the axis of Vzz. These counts move charge from anions to cations, so they compare only between sites with like neighbours, and to about 0.03 electron. A positive imbalance makes Vzz more positive, but uneven p orbitals, which aren't counted, often outweigh it.", "At Co, Zn1 and Zn2, a coarser mesh of k-points may change the gradient by up to a quarter, or by 0.04 × 10²¹ V/m² where it is small.", "Where the asymmetry is near 1, Vzz's sign and axis say little."]}, "run_times": {"this_property": ["r²SCAN single point with electric field gradients, 2 runs (38 atoms, spin-polarised, 800 eV cutoff): 8.7 min (80 k-points) and 19 min (175 k-points) on 16 vCPUs (Intel Xeon).", "r²SCAN single point (38 atoms, 175 k-points, spin-polarised): 4.8 min on 16 vCPUs (Intel Xeon).", "Together these used 8.6 vCPU-hours."]}}